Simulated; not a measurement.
{"formula": "NiCo2O4", "space_group": "Imma", "property": "Bader charges", "method": {"name": "r²SCAN+U (U = 2.4 eV on Ni and 2.3 eV on Co), with Bader's analysis of the density", "program": "our DFT code", "known_error": "In our tests on over 100 crystals, our DFT code's and VASP's mean charges of an element differed by 0.01 e in the median, and by about 0.3 e at most, in perchlorates, where our DFT code's match a calculation with all the electrons."}, "notes": ["A Bader charge is not an oxidation state: in a salt it's usually smaller, and in an alloy it also counts how the atoms share the space.", "Our own script averages the atoms' charges, and gives any maximum of the density on a bond between two like atoms of a non-metal or metalloid to those atoms.", "The remaining notes are on the crystal's structure and ground state.", "In our tests on oxides of divalent Mn or Ni, the gap in r²SCAN with a U was mostly too narrow, by up to 1.8 eV.", "r²SCAN+U can choose the wrong magnetic order, or give one to a crystal that really has none."], "values": {"mean_charges_e": {"Ni": 1.33, "Co": 1.51, "O": -1.09}, "mean_basin_volumes_Å3": {"Ni": 10.4, "Co": 7.2, "O": 10.2}}, "structure": {"cell": {"a": 5.682, "b": 5.911, "c": 7.805}, "sites": [["Ni", "4e", 0, 0.25, 0.6383], ["Co", "4a", 0, 0, 0], ["Co", "4c", 0.25, 0.25, 0.25], ["O", "8h", 0, 0.0377, 0.2427], ["O", "8i", 0.2207, 0.25, 0.0058]], "relaxed_in": "r²SCAN+U (U = 2.4 eV on Ni and 2.3 eV on Co)", "starting_structure": "a calculated one from the Materials Project"}, "ground_state": {"method": "r²SCAN+U", "program": "our DFT code", "energy_above_hull_meV_per_atom": 20, "magnetic_order": "antiferromagnetic"}, "notes_on_the_results": {"notes": ["The remaining notes are on the crystal's structure and ground state.", "The crystal's relaxation began in space group P-1 with 14 atoms in the primitive cell, and ended within 0.03 Å of the higher symmetry of space group Imma."]}, "run_times": {"this_property": ["Our DFT code, r²SCAN+U single point with Bader charges (28 atoms, 192 k-points, spin-polarised): 77 s on 16 vCPUs (AMD EPYC)."]}}